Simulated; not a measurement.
{"formula": "Ag2HgSnSe2S2", "space_group": "C2", "property": "electronic permittivity and Born charges", "method": {"name": "HSE06 perturbation theory, with the ions held, on the structure from r²SCAN+rVV10", "program": "dft", "known_error": "In our tests of HSE06 on 19 crystals without moments, the electronic permittivity was typically 2% from the measured one, and at worst 35% too low."}, "notes": ["The structure's stability wasn't tested in HSE06.", "The remaining notes are on the crystal's structure and ground state.", "The ground state's two gaps alone don't show whether spin–orbit coupling has inverted the bands.", "r²SCAN+rVV10 puts Cu's and Ag's filled d levels too high, so such a compound's gap is typically 0.6 to 1.1 eV too narrow, and can close."], "caution": "Some of these results are doubtful; see the notes after them.", "structure": {"cell": {"a": 13.387, "b": 5.805, "c": 5.874, "beta": 115.57}, "sites": [["Ag", "4c", 0.2461, 0, 0.2892], ["Hg", "2a", 0, 0.5574, 0], ["Sn", "2b", 0, 0.0417, 0.5], ["Se", "4c", 0.1333, 0.7854, 0.8562], ["S", "4c", 0.1157, 0.2676, 0.3624]], "relaxed_in": "r²SCAN+rVV10", "starting_structure": "a calculated one from the Open Quantum Materials Database"}, "values": {"electronic_permittivity": null, "refractive_index": null, "principal_refractive_indices": null, "birefringence": null, "reflectance_below_the_gap": null, "electronic_polarisability_Å3_per_formula_unit": null, "electronic_permittivity_tensor": null, "born_charges_e": null}, "ground_state": {"method": "r²SCAN+rVV10", "program": "dft", "energy_above_hull_meV_per_atom": 29, "magnetic_order": "none"}, "notes_on_the_results": {"notes": ["The numbers that follow are only as calculated, and are too unsure to count as results. The response to a field didn't converge with the k-points of our usual mesh, and no finer one was run.", "Electronic permittivity ε∞, with the ions held: 7.20 along b, and from 7.10 to 7.25 in the plane of a and c, with a mean of 7.18. Well below the gap and above the vibrations, the mean gives a refractive index of 2.680, and the birefringence is 0.028.", "Born charges in e, as means over directions: Ag +1.21, Hg +2.75 (principal values +2.10, +3.03 and +3.12), Sn +3.05 (principal values +2.63, +3.21 and +3.33), Se −1.88 (principal values −2.66, −1.74 and −1.24), S −2.23 (principal values −3.26, −1.92 and −1.52).", "Where the gap without exact exchange is narrow or closed, as it is here, HSE06's electronic permittivity can be far off.", "Spin–orbit coupling may invert the bands, and these values, which leave it out, could then be far off."]}, "run_times": {"this_property": ["HSE06 single point (8 atoms, 36 k-points): 61 s on 16 vCPUs (AMD EPYC).", "HSE06 DFPT permittivity and Born charges with their ground state (8 atoms, 36 k-points): 10 min on 16 vCPUs (AMD EPYC).", "Together these used 2.9 vCPU-hours."]}}